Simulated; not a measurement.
{"material": "amorphous SiO₂/largely crystalline HfO₂ with an oxide layer of 75% Ga and 25% Eu", "family": "dipole layers between amorphous silica and largely crystalline hafnia", "design": {"dopant": "Eu", "codopant": "Ga", "share": 75}, "added_cations_1e14_per_cm2": {"Eu": 1.81, "Ga": 5.44}, "method": "Learned potentials made this structure. NEP89 quenched the two films, and PET-MAD relaxed them, and then, with every mass set to 25 u, melted the middle of the stack at 5000 K, held it at 3200 K for 4.5 ps, cooled it to 1400 K in 9 ps and then to 100 K, and relaxed it. r²SCAN in VASP at 420 eV (PAW, Γ point, dipole correction) then relaxed it for up to 12 steps, towards 0.12 eV/Å. Atoms tagged 0 stayed where the potentials put them, and those tagged 2 moved as one body. A threshold shift is the vacuum step of a blank, which is the same stack with a layer of HfO₂, less this stack's. The learned potential is poor for open 4f shells, so it melted Y in place of Eu, and only the DFT relaxation tells the two apart. There Eu is trivalent, with its 4f electrons held in the core, so their levels are left out of the gap. Our DFT code has no PAW file of Eu, Gd or Yb with 4f in the core, so VASP calculated these cells. The undoped ones are our DFT code's.", "check_against_measurements": "This method missed its check: for six elements, differences between mean shifts were 0.32 V off, where 0.25 was allowed and predicting no change gives 0.44. That supports a large change's direction, and not its size. The other quantities are unchecked. No measured shift was compared for Eu. No measured shift was compared for Ga.", "limits": "There is no silicon channel, gate metal or fixed charge, and the layer was put at the interface by hand. The potentials have no explicit long-range electrostatics. PET-MAD's energies favour large dipoles more than r²SCAN's do, so it probably exaggerates differences between layers. The slab's free faces can set its gap. The melt's height is fixed by an assumed volume for each oxide, which the added thickness mostly repeats.", "note": "This is one small glass. Its step scatters from glass to glass by 0.6 to 1.2 V, depending on the layer, so only the mean of many is a prediction. A state's shares are of its weight inside VASP's PAW spheres, and another division would give other shares.", "zero_of_the_shifts": "The blank only adds HfO₂ to HfO₂, which should shift nothing, yet its vacuum step lies 0.26 ± 0.05 V from that of the stack with no layer, for an unknown cause. So the zero of these shifts is unsure by about that much, and those from the blank were mostly more negative than the measured ones. This layer's mean shift is negative from the blank and positive from the stack with no layer, so the calculation doesn't show which way it moves a threshold.", "threshold_shift_of_all_cells_V": {"mean": -0.096, "standard_error": 0.076, "cells": 128, "mean_from_the_stack_with_no_layer": 0.169}, "r2SCAN": {"vacuum_step_hafnia_less_silica_eV": -1.492, "slab_gap_eV": 3.442, "highest_filled_state_shares": {"Si": 0.0, "O": 0.92, "Hf": 0.08, "Ga": 0.0, "Eu": 0.0}, "lowest_empty_state_shares": {"Si": 0.0, "O": 0.15, "Hf": 0.85, "Ga": 0.0, "Eu": 0.0}, "threshold_shift_V": 0.332, "largest_force_left_eV_per_angstrom": 0.093, "dopants": {"Eu": {"effective_coordination_number": 5.97, "oxygen_bond_angstrom": 2.33, "share_of_its_oxygens_on_Si": 0.29, "share_of_its_oxygens_on_Hf": 0.79}, "Ga": {"effective_coordination_number": 4.26, "oxygen_bond_angstrom": 1.887, "share_of_its_oxygens_on_Si": 0.28, "share_of_its_oxygens_on_Hf": 0.76}}, "Si_O_Si_bridges": 43, "oxygens_on_one_Si": 10, "O_O_bonds": 0}, "structure_from_the_learned_potentials": {"cell_angstrom": [10.5, 10.5, 29.0], "elements": "Si Si O O Si O Si O Si Si O O O O O O Si O O Si O O Si O O O O O Si O O O O Si O O Si Si O O Si O Si Si O O Si Si O O O O O O Si O O O O O O O Si O O Si O Si Si O O Si O O O O O O Hf O Hf O O O Hf O O O O O O O Hf O O Hf O O O Hf O Hf Hf Hf Hf O Hf O Hf Hf O Hf O O O O O Hf O O Hf Hf O O Hf Hf O O O O O O O O O Hf Hf O O O Hf O Hf Hf O O Ga O Eu O O O O Ga O Ga Ga O O Eu Ga O Ga O", "tags": "01010000111000011101111001001111111001100001110001010110001110011110111022211112211121111122122211112122122121122121211221212111121112221121111211111111111111111111", "positions_angstrom": [[4.026, 0.804, 6.208], [8.698, 4.681, 10.369], [7.85, 9.579, 5.362], [8.116, 6.092, 9.856], [6.425, 9.243, 6.12], [7.815, 1.216, 8.576], [9.622, 6.257, 6.037], [5.628, 2.714, 8.855], [4.218, 6.678, 13.256], [2.921, 2.467, 10.749], [1.167, 5.415, 11.827], [0.784, 2.546, 5.517], [5.471, 4.987, 5.568], [0.204, 5.222, 5.337], [9.85, 6.064, 7.656], [6.106, 7.699, 9.71], [7.007, 2.219, 9.558], [1.485, 7.894, 11.15], [6.724, 6.075, 7.629], [6.653, 6.292, 9.217], [10.206, 4.559, 9.787], [3.615, 3.842, 10.278], [1.287, 4.095, 12.704], [9.876, 7.841, 5.69], [8.093, 5.905, 5.528], [3.054, 7.55, 14.04], [2.8, 4.302, 5.456], [1.184, 4.244, 7.53], [6.773, 8.832, 10.651], [6.649, 1.708, 11.058], [1.722, 6.062, 9.368], [2.183, 1.943, 9.412], [5.732, 0.228, 13.127], [4.742, 4.044, 9.135], [5.636, 5.19, 9.792], [3.598, 0.368, 7.742], [8.024, 10.09, 8.486], [2.082, 6.415, 10.952], [5.575, 7.492, 13.658], [4.524, 2.376, 6.052], [1.084, 0.961, 5.82], [5.212, 10.276, 5.736], [9.383, 9.387, 5.932], [0.076, 10.109, 13.472], [8.386, 4.597, 11.935], [4.026, 1.474, 11.37], [1.238, 4.073, 5.918], [2.177, 0.593, 8.53], [4.113, 4.438, 7.709], [5.924, 0.448, 16.992], [6.049, 7.687, 5.721], [3.581, 6.417, 11.736], [2.629, 0.649, 5.34], [8.105, 9.473, 9.937], [5.46, 0.72, 11.646], [6.734, 9.429, 7.722], [9.28, 9.691, 7.537], [1.032, 0.646, 7.408], [7.957, 3.483, 9.626], [1.813, 2.815, 11.882], [1.196, 2.885, 19.376], [10.432, 10.447, 5.239], [4.257, 4.004, 6.152], [5.561, 9.912, 10.693], [8.114, 7.179, 14.8], [1.811, 9.457, 11.221], [1.354, 9.488, 14.447], [0.467, 5.274, 8.55], [2.916, 9.166, 13.923], [7.409, 8.3, 11.989], [2.055, 9.951, 9.703], [6.55, 6.152, 6.035], [5.342, 9.723, 22.949], [7.808, 8.304, 21.607], [2.793, 9.847, 23.062], [8.48, 1.3, 17.21], [4.626, 5.303, 14.11], [10.477, 1.141, 21.001], [10.067, 1.154, 18.911], [10.316, 9.875, 23.105], [9.644, 1.3, 22.752], [3.013, 9.604, 12.356], [0.051, 8.226, 21.054], [1.425, 4.698, 17.479], [9.411, 4.638, 22.62], [1.031, 7.996, 17.17], [9.515, 8.918, 13.698], [6.396, 7.976, 17.218], [4.022, 3.023, 19.304], [0.134, 4.692, 21.013], [2.904, 6.504, 22.99], [7.832, 4.452, 21.436], [2.557, 2.843, 17.85], [0.408, 2.963, 22.899], [8.277, 6.33, 23.08], [6.564, 9.908, 21.379], [5.123, 2.165, 14.88], [0.79, 1.256, 17.306], [5.266, 4.867, 20.94], [0.75, 4.328, 15.546], [5.372, 1.248, 21.144], [5.212, 8.039, 18.8], [4.047, 8.187, 22.501], [1.737, 2.959, 21.373], [8.049, 3.421, 17.111], [2.56, 8.214, 21.086], [1.449, 9.91, 21.456], [10.419, 3.818, 13.553], [4.099, 1.0, 22.753], [5.256, 1.284, 18.749], [6.547, 6.461, 19.467], [9.469, 7.979, 22.657], [0.217, 6.39, 22.961], [7.538, 4.212, 14.991], [2.638, 4.752, 21.146], [2.243, 4.383, 13.981], [5.625, 1.69, 23.761], [5.241, 4.595, 18.83], [8.868, 7.851, 17.343], [8.495, 2.91, 23.461], [6.773, 6.278, 21.563], [10.428, 4.759, 18.942], [7.883, 0.82, 22.031], [4.064, 6.251, 18.493], [4.167, 4.887, 22.655], [7.681, 9.797, 17.122], [3.463, 1.017, 17.874], [5.241, 8.207, 20.863], [6.69, 5.119, 17.338], [3.323, 2.964, 22.824], [7.08, 9.773, 15.115], [1.039, 9.928, 19.304], [6.471, 2.859, 18.469], [5.396, 6.716, 22.937], [2.577, 1.096, 21.232], [1.531, 6.414, 21.392], [3.919, 3.594, 15.053], [9.197, 5.113, 17.345], [5.855, 4.243, 23.441], [4.167, 4.057, 16.973], [10.255, 8.278, 18.906], [2.224, 2.768, 15.817], [9.907, 7.866, 15.471], [6.684, 2.757, 22.522], [9.215, 3.071, 18.877], [0.356, 6.191, 15.133], [7.374, 8.6, 13.715], [1.242, 6.573, 19.337], [2.198, 10.016, 16.933], [9.245, 6.487, 19.5], [9.746, 3.057, 15.918], [3.761, 9.959, 15.065], [3.464, 8.632, 18.042], [8.627, 4.13, 13.597], [10.184, 1.036, 14.068], [9.941, 1.179, 15.878], [7.919, 6.42, 18.138], [6.175, 9.963, 19.315], [9.686, 9.83, 16.243], [6.358, 6.164, 15.374], [5.495, 0.373, 14.992], [8.945, 9.915, 18.979], [2.442, 7.003, 18.012], [0.577, 10.239, 11.935]]}, "structure_after_r2SCAN": {"cell_angstrom": [10.5, 10.5, 29.0], "elements": "Si Si O O Si O Si O Si Si O O O O O O Si O O Si O O Si O O O O O Si O O O O Si O O Si Si O O Si O Si Si O O Si Si O O O O O O Si O O O O O O O Si O O Si O Si Si O O Si O O O O O O Hf O Hf O O O Hf O O O O O O O Hf O O Hf O O O Hf O Hf Hf Hf Hf O Hf O Hf Hf O Hf O O O O O Hf O O Hf Hf O O Hf Hf O O O O O O O O O Hf Hf O O O Hf O Hf Hf O O Ga O Eu O O O O Ga O Ga Ga O O Eu Ga O Ga O", "tags": "01010000111000011101111001001111111001100001110001010110001110011110111022211112211121111122122211112122122121122121211221212111121112221121111211111111111111111111", "positions_angstrom": [[4.026, 0.804, 6.208], [8.66, 4.713, 10.364], [7.85, 9.579, 5.362], [8.087, 6.126, 9.838], [6.425, 9.243, 6.12], [7.815, 1.216, 8.576], [9.622, 6.257, 6.037], [5.628, 2.714, 8.855], [3.928, 6.667, 13.205], [2.889, 2.484, 10.77], [0.978, 5.427, 11.802], [0.784, 2.546, 5.517], [5.471, 4.987, 5.568], [0.204, 5.222, 5.337], [9.85, 6.064, 7.656], [6.014, 7.706, 9.608], [7.0, 2.213, 9.563], [1.245, 7.888, 11.101], [6.724, 6.075, 7.629], [6.619, 6.295, 9.203], [10.168, 4.563, 9.771], [3.6, 3.835, 10.275], [1.081, 4.098, 12.667], [9.876, 7.841, 5.69], [8.093, 5.905, 5.528], [2.726, 7.516, 13.957], [2.8, 4.302, 5.456], [1.184, 4.244, 7.53], [6.659, 8.823, 10.572], [6.614, 1.683, 11.058], [1.69, 6.065, 9.346], [2.166, 1.921, 9.444], [5.664, 0.139, 13.084], [4.733, 4.039, 9.137], [5.63, 5.181, 9.802], [3.598, 0.368, 7.742], [8.024, 10.09, 8.486], [1.898, 6.431, 10.93], [5.244, 7.533, 13.604], [4.524, 2.376, 6.052], [1.084, 0.961, 5.82], [5.212, 10.276, 5.736], [9.383, 9.387, 5.932], [-0.182, 10.067, 13.373], [8.29, 4.663, 11.924], [3.98, 1.491, 11.417], [1.238, 4.073, 5.918], [2.177, 0.593, 8.53], [4.113, 4.438, 7.709], [5.546, 0.394, 16.906], [6.049, 7.687, 5.721], [3.388, 6.43, 11.668], [2.629, 0.649, 5.34], [8.038, 9.456, 9.941], [5.402, 0.708, 11.613], [6.734, 9.429, 7.722], [9.28, 9.691, 7.537], [1.032, 0.646, 7.408], [7.944, 3.479, 9.654], [1.784, 2.863, 11.901], [0.769, 2.82, 19.269], [10.432, 10.447, 5.239], [4.257, 4.004, 6.152], [5.474, 9.934, 10.615], [7.752, 7.165, 14.669], [1.612, 9.445, 11.151], [1.132, 9.539, 14.334], [0.467, 5.274, 8.55], [2.674, 9.143, 13.832], [7.181, 8.213, 11.927], [1.957, 9.927, 9.657], [6.55, 6.152, 6.035], [4.853, 9.634, 22.826], [7.318, 8.215, 21.483], [2.303, 9.758, 22.939], [8.107, 1.206, 17.087], [4.31, 5.275, 14.033], [9.996, 1.065, 20.881], [9.649, 1.062, 18.79], [9.826, 9.785, 22.982], [9.154, 1.211, 22.629], [2.821, 9.586, 12.275], [-0.426, 8.14, 20.937], [1.029, 4.607, 17.387], [8.922, 4.548, 22.496], [0.595, 7.813, 17.065], [9.29, 8.858, 13.626], [5.965, 7.918, 17.142], [3.594, 2.932, 19.186], [-0.351, 4.597, 20.901], [2.414, 6.415, 22.867], [7.343, 4.363, 21.312], [2.136, 2.736, 17.739], [-0.082, 2.874, 22.776], [7.787, 6.241, 22.957], [6.074, 9.819, 21.256], [4.751, 2.114, 14.744], [0.41, 1.278, 17.24], [4.793, 4.772, 20.826], [0.382, 4.253, 15.458], [4.882, 1.159, 21.02], [4.755, 7.954, 18.694], [3.558, 8.097, 22.378], [1.248, 2.87, 21.25], [7.663, 3.33, 17.019], [2.07, 8.124, 20.963], [0.959, 9.821, 21.333], [10.205, 3.674, 13.441], [3.61, 0.911, 22.63], [4.817, 1.204, 18.642], [6.09, 6.4, 19.375], [8.98, 7.89, 22.534], [-0.273, 6.301, 22.838], [7.22, 4.136, 14.912], [2.148, 4.662, 21.022], [1.929, 4.465, 14.002], [5.135, 1.601, 23.638], [4.823, 4.482, 18.722], [8.425, 7.784, 17.236], [8.005, 2.821, 23.338], [6.284, 6.189, 21.44], [10.014, 4.665, 18.835], [7.393, 0.731, 21.908], [3.66, 6.14, 18.378], [3.677, 4.798, 22.532], [7.263, 9.722, 17.097], [3.052, 0.928, 17.756], [4.738, 8.146, 20.742], [6.316, 5.002, 17.302], [2.834, 2.875, 22.701], [6.84, 9.722, 15.107], [0.576, 9.845, 19.183], [6.055, 2.753, 18.363], [4.906, 6.627, 22.814], [2.088, 1.006, 21.109], [1.041, 6.325, 21.269], [3.564, 3.547, 14.976], [8.792, 5.028, 17.266], [5.366, 4.154, 23.318], [3.796, 3.968, 16.88], [9.822, 8.191, 18.778], [1.868, 2.699, 15.697], [9.51, 7.792, 15.372], [6.195, 2.668, 22.398], [8.807, 2.977, 18.752], [-0.14, 6.066, 15.02], [6.974, 8.609, 13.624], [0.8, 6.462, 19.235], [1.715, 9.919, 16.779], [8.825, 6.417, 19.413], [9.357, 2.99, 15.789], [3.533, 9.885, 14.983], [3.012, 8.507, 17.933], [8.395, 4.05, 13.565], [9.824, 0.962, 13.974], [9.57, 1.092, 15.778], [7.503, 6.339, 18.075], [5.735, 9.873, 19.197], [9.51, 9.736, 16.261], [6.03, 6.105, 15.319], [5.213, 0.34, 14.932], [8.508, 9.829, 18.884], [2.017, 6.858, 17.901], [0.365, 10.229, 11.85]]}, "run_times": ["melt and quench of 2 cells with the learned potential PET-MAD, 64 runs (164 atoms): 3,142 to 5,667 s each on 4 vCPUs (AMD EPYC).", "r²SCAN relaxation in VASP, 128 runs (164 atoms): 1,102 to 7,473 s each on 16 vCPUs (AMD EPYC, Intel Xeon).", "HSE06 single point in VASP, 4 runs (164 atoms): 1,458 to 1,995 s each on 16 vCPUs (AMD EPYC, Intel Xeon)."]}